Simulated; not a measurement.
{"formula": "Y4RuCd", "space_group": "F-43m", "property": "plasma frequency and Fermi velocity", "method": {"name": "r²SCAN", "program": "The DFT code and BoltzTraP2 26.3.1", "known_error": "In our tests on 28 metals, its plasma frequencies missed the measured ones by 13% in the median and were mostly too high, most of all in the magnets Fe and FeSn, at 1.7 and 2.6 times the measured."}, "notes": ["BoltzTraP2 interpolated the bands from 220 irreducible k-points. The sums over the Fermi surface are at 300 K, without spin–orbit coupling. The plasma frequency is Drude's, unscreened. All electrons are taken to have one mean free path λ, which isn't calculated. Correlations that make electrons heavier are left out."], "structure": {"cell": {"a": 13.62}, "sites": [["Y", "16e", 0.0966, 0.0966, 0.0966], ["Y", "24f", 0.3109, 0, 0], ["Y", "24g", 0.5602, 0.25, 0.25], ["Ru", "16e", 0.8891, 0.8891, 0.8891], ["Cd", "16e", 0.3293, 0.3293, 0.3293]], "relaxed_in": "r²SCAN", "starting_structure": "a calculated one from the Materials Project"}, "values": {"plasma_frequency_eV": 0.98, "rms_fermi_velocity_1e5_m_per_s": 1.12, "resistivity_times_mean_free_path_1e-16_ohm_m2": 63.3}, "ground_state": {"method": "r²SCAN", "program": "dft", "energy_above_hull_meV_per_atom": 1, "magnetic_order": "none"}, "notes_on_the_results": {"notes": ["On their own k-mesh, these sums have 0.77 states per eV and atom at the Fermi level."]}, "run_times": {"this_property": ["r²SCAN single point with band energies, 9 runs (24 atoms, 4×4×4 k-mesh): from 14 s (bands at 10 k-points) to 3.2 min (bands at 320 k-points) on 16 vCPUs (AMD EPYC), summing to 15 min.", "BoltzTraP2, band interpolation and Boltzmann transport, 5 runs (24 atoms, 14 bands): from 3 s (104 irreducible k-points) to 5 s (220 irreducible k-points) on 4 vCPUs (AMD EPYC), summing to 21 s.", "Together these used 4.1 vCPU-hours."]}}